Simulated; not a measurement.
{"formula": "TiCo3Ga2", "space_group": "P-3m1", "property": "magnetic ground state among collinear orders", "method": {"name": "r²SCAN", "program": "dft", "known_error": "On metals of V to Ni other than oxides and halides in our tests, it told rightly whether a magnet has a net moment or is an antiferromagnet in 82 of 96, made strong magnets' net moments 14% too large on average, and gave moments to 13 of 22 that have no magnetic order. Its competing phases and elements may have used any of our builds. Put on one zero, their energies agreed within 0.13 meV per atom in nine of ten, but about one magnetic run in fifty ended in another state."}, "notes": ["The moments are spins alone, and a site's is that within a sphere whose radius is about 0.4 of its atom's shortest bond.", "A label such as Co1 counts that element's sites, in the structure's order.", "r²SCAN puts the magnetic metals Cr, Fe and Co too low in energy beside many of their compounds, so one that has been made can seem unstable, most of all where that element is among its competing phases.", "Plain r²SCAN's moments in the antiferromagnetic metals that we tested were about right where the measured ones are large, but 1 to 2 μB too high where those are about 2 μB or less. Plain r²SCAN also gives moments, small or large, to many metals that have no magnetic order."], "caution": "Some of these results are doubtful; see the notes after them.", "values": {"magnetic_order": "antiferromagnetic", "kind_of_order_is_decided_in_this_method": true, "net_moment_μB_per_formula_unit": 0.0, "site_moments_μB": {"Co1": [1.04, -1.04], "Co2": [0.92, -0.92], "Co3": [1.11, -1.11]}, "list_of_orders": [{"order": "the ground state's order (spins opposed in 1/3 of the Co2–Co2 pairs at 2.87 Å, 1/3 of the Co1–Co2 pairs at 2.87 Å and 1/3 of the Co3–Co3 pairs at 2.89 Å)", "energy_meV_per_magnetic_atom": -25}, {"order": "spins opposed in 2/3 of the Co2–Co2 pairs at 2.87 Å, 1/3 of the Co1–Co2 pairs at 2.87 Å and 1/3 of the Co3–Co3 pairs at 2.89 Å", "energy_meV_per_magnetic_atom": -4.1}, {"order": "parallel spins (0.6 to 0.9 μB on Co)", "energy_meV_per_magnetic_atom": 0}, {"order": "spins opposed in all of the Co2–Co2 pairs at 2.87 Å, none of the Co1–Co2 pairs at 2.87 Å and none of the Co3–Co3 pairs at 2.89 Å", "energy_meV_per_magnetic_atom": 0.7}]}, "structure": {"cell": {"a": 4.092, "c": 10.011}, "sites": [["Ti", "2d", "1/3", "2/3", 0.1683], ["Co", "2c", 0, 0, 0.2526], ["Co", "2d", "1/3", "2/3", 0.4182], ["Co", "2d", "1/3", "2/3", 0.9165], ["Ga", "1a", 0, 0, 0], ["Ga", "1b", 0, 0, 0.5], ["Ga", "2d", "1/3", "2/3", 0.669]], "relaxed_in": "r²SCAN", "starting_structure": "a calculated one from the Alexandria database"}, "ground_state": {"method": "r²SCAN", "program": "dft", "energy_above_hull_meV_per_atom": 8}, "notes_on_the_results": {"notes": ["By their coarse meshes of k-points, the list's energies can be several meV off.", "Spins are opposed in 1/3 of the Co2–Co2 pairs at 2.87 Å and in 1/3 of the Co1–Co2 pairs at 2.89 Å. The spins form alternating (012) layers, 2.9 Å apart.", "This is the lowest state found from 44 collinear starts. The list's distances and energies, per Co, are from rougher runs with fewer k-points, on the structure relaxed from parallel spins. With the two compared states relaxed and with the full k-points, this state lies 37 meV per Co below parallel spins. The list leaves out further states, from +0.9 up.", "In its magnetic order, a distortion strains the crystal by up to 2.5% and shifts atoms by up to 0.02 Å, which is averaged out in the structure that is given."]}}